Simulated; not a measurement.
{"formula": "K2CaCuBr5", "space_group": "Cmc2_1", "property": "relaxed structure and formation energy", "method": {"name": "r²SCAN+rVV10", "program": "dft"}, "notes": ["A learned potential took the relaxation's first steps, and DFT finished it. No distortion of lower symmetry was looked for, except any that an order of spins or orbitals brings, so the crystal may be unstable against one.", "The hull is built from a list of measured and predicted phases of these elements, in the same method. Most of those were relaxed by a learned potential and then loosely by DFT, which in a few left the potential's cell as it was.", "In our tests the cohesive energies of 22 transition metals missed by 0.4 eV per atom on average, and a compound carries its elements' errors in proportion.", "A label such as K1 counts that element's sites, in the structure's order.", "The formation energy is relative to bcc K, fcc Ca, fcc Cu and solid Br₂.", "Our list of phases has no other structure of this formula, so none was compared.", "r²SCAN binds monovalent Cu in halides too weakly against divalent Cu and the metal, by 0.3 to 0.5 eV for each Cu atom in our tests against measurement. So it makes the real CuCl, CuBr and CuI unstable, and halides with less Cu too stable.", "r²SCAN+rVV10 puts Cu's and Ag's filled d levels too high, so such a compound's gap is typically 1 to 2 eV too narrow, and can close."], "structure": {"cell": {"a": 4.225, "b": 18.598, "c": 13.401}, "sites": [["K", "4a", 0, 0.1159, 0], ["K", "4a", 0, 0.1201, 0.3542], ["Ca", "4a", 0, 0.1947, 0.6664], ["Cu", "4a", 0, 0.4446, 0.2641], ["Br", "4a", 0, 0.0397, 0.6719], ["Br", "4a", 0, 0.2993, 0.0194], ["Br", "4a", 0, 0.3096, 0.3171], ["Br", "4a", 0, 0.3471, 0.6768], ["Br", "4a", 0, 0.5015, 0.4243]], "relaxed_in": "r²SCAN+rVV10", "before_relaxation": {"source": "a calculated one from the Alexandria database", "space_group": "Cmc2_1", "cell": {"a": 4.293, "b": 19.358, "c": 13.887}, "sites": [["K", "4a", 0, 0.1137, 0], ["K", "4a", 0, 0.1199, 0.3524], ["Ca", "4a", 0, 0.1973, 0.6631], ["Cu", "4a", 0, 0.4411, 0.2582], ["Br", "4a", 0, 0.047, 0.668], ["Br", "4a", 0, 0.2978, 0.0195], ["Br", "4a", 0, 0.3086, 0.3091], ["Br", "4a", 0, 0.3455, 0.6744], ["Br", "4a", 0, 0.4989, 0.4124]]}}, "values": {"formation_energy_eV_per_atom": -1.738, "energy_above_hull_meV_per_atom": 6, "cohesive_energy_eV_per_atom": 3.47, "band_gap_eV": 2.63, "gap_is_direct": true, "least_direct_gap_eV": 2.63, "density_g_per_cm3": 3.67, "volume_Å3_per_atom": 29.25, "magnetic_order": "none", "dimensions_of_bonding": 3, "is_polar": true, "nearest_neighbours_Å": {"Cu–Br": 2.39, "Ca–Br": 2.84, "K–Br": 3.19}, "neighbours": {"K1 and K2": "8 Br at 3.19 to 3.85 Å [more Br from 4.51 Å]", "Ca": "6 Br at 2.84 to 2.92 Å [CaBr₆ octahedron, angles 87 to 94°]", "Cu": "4 Br (1 at 2.39, 2 at 2.46 and 1 at 2.61 Å) [CuBr₄ tetrahedron, angles 100 to 118°]", "Br1": "2 Cu at 2.46 Å (118° apart), 1 Ca at 2.88 Å and 2 K at 3.70 and 3.85 Å", "Br2": "2 Ca at 2.89 Å (94° apart) and 3 K (2 at 3.41 and 1 at 3.42 Å)", "Br3": "1 Cu at 2.61 Å, 2 Ca at 2.92 Å and 3 K (2 at 3.52 and 1 at 3.56 Å)", "Br4": "1 Ca at 2.84 Å and 4 K (2 at 3.24 and 2 at 3.25 Å)", "Br5": "1 Cu at 2.39 Å and 4 K (2 at 3.19 and 2 at 3.20 Å)"}, "shortest_distances_of_other_pairs_Å": {"Ca–Cu": 3.59, "K–Cu": 3.97}, "lowest_mixture_of_other_formulas": [{"formula": "KCaBr3", "space_group": "Cmcm", "share_of_atoms": 0.556, "formation_energy_eV_per_atom": -2.205, "structure_is_from": "the Materials Project"}, {"formula": "KBr", "space_group": "Fm-3m", "share_of_atoms": 0.222, "formation_energy_eV_per_atom": -1.979, "structure_is_from": "the Materials Project"}, {"formula": "Cu3Br4", "space_group": "P-43m", "share_of_atoms": 0.194, "formation_energy_eV_per_atom": -0.405, "structure_is_from": "OQMD"}, {"formula": "Cu", "share_of_atoms": 0.028}], "energy_above_that_mixture_meV_per_atom": 6}, "notes_on_the_results": {"notes": ["Through its 6 Br, Ca shares edges with 2 Ca and 2 Cu. Through its 4 Br, Cu shares edges with 2 Ca, and corners with 2 Cu (Cu–Br–Cu 118°). That count leaves out K.", "No moments survive from a start with parallel spins.", "The band gap is direct, at Γ."], "on_the_method": {"known_error": "On compounds with a large volume per atom in our tests, it missed measured formation enthalpies by 0.06 eV per atom and volumes by 1.7% on average. Its competing phases and elements may have used any of our builds. Put on one zero, their energies agreed within 0.13 meV per atom in nine of ten, but about one magnetic run in fifty ended in another state."}}, "run_times": {"relaxation_and_ground_state": ["The learned potential PET-MAD, first guess at the structure, which DFT may not use (18 atoms): 10 s on 4 vCPUs (AMD EPYC).", "r²SCAN+rVV10 single point (18 atoms, 20 k-points, spin-polarised): 42 s on 4 vCPUs (Intel Xeon).", "r²SCAN+rVV10 single point (18 atoms, 80 k-points): 17 s on 16 vCPUs (Intel Xeon).", "r²SCAN+rVV10 relaxation (18 atoms, 20 k-points, 6 steps): 26 s on 16 vCPUs (Intel Xeon).", "r²SCAN+rVV10 single point with band energies (18 atoms, 20 k-points, bands at 54 k-points): 31 s on 16 vCPUs (Intel Xeon).", "r²SCAN+rVV10 single point with band energies (18 atoms, 20 k-points, bands at 5 k-points): 28 s on 4 vCPUs (Intel Xeon).", "Together these used 25 vCPU-minutes."]}}